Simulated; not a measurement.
{"formula": "GdCuPb", "space_group": "P6_3mc", "property": "electric field gradients and quadrupole couplings", "method": {"name": "r²SCAN", "program": "dft", "known_error": "In our tests on 74 crystals, none a known magnet or with a U, 83 quadrupole couplings lay typically 10% from the measured ones, but small ones can be far off, and in four salts with nearly degenerate d orbitals Fe's Mössbauer splittings were mostly 1.6 to 3 times too large."}, "notes": ["The gradients are for atoms at rest. Vzz is the tensor's principal value of largest size. A coupling is the size of eQVzz/h, for the isotope's tabulated quadrupole moment Q (Stone, IAEA, INDC(NDS)-0833, 2021).", "Spin–orbit coupling is left out, which can move the gradients at and beside Gd and Pb. In our tests it moved some heavy elements' by next to nothing, and Bi's in Bi₂Se₃ by over half.", "The gradient at Gd is less sure than the known error says: in our tests on three metals, Gd's was 0.4 to 1.6 times the measured one.", "We haven't compared a gradient at Pb with measurement, so the known error doesn't cover it.", "The gradients are those of the magnetic state, whose order, uneven filling of the orbitals or slight distortion can give a site a gradient or an asymmetry that the structure's symmetry forbids. Where it makes a site's atoms differ, the largest is given. An NQR line leaves out the hyperfine field of that order, which would split it.", "The remaining notes are on the crystal's structure and ground state.", "r²SCAN can choose the wrong magnetic order in a metal."], "caution": "Some of these results are doubtful; see the notes after them.", "structure": {"cell": {"a": 4.608, "c": 7.45}, "sites": [["Gd", "2a", 0, 0, 0], ["Cu", "2b", "1/3", "2/3", 0.1755], ["Pb", "2b", "1/3", "2/3", 0.7694]], "relaxed_in": "r²SCAN", "starting_structure": "a calculated one from the Open Quantum Materials Database"}, "values": {"sites": {"Gd": {"Vzz_1e21_V_per_m2": -2.65, "asymmetry": 0.0, "isotope": "155Gd", "quadrupole_coupling_size_MHz": 81.4, "highest_NQR_line_MHz": 40.7}, "Cu": {"Vzz_1e21_V_per_m2": 0.21, "asymmetry": 0.39, "Vzz_axis": "towards a neighbouring Pb", "isotope": "63Cu", "quadrupole_coupling_size_MHz": 1.11, "highest_NQR_line_MHz": 0.569}, "Pb": {"Vzz_1e21_V_per_m2": 16.5, "asymmetry": 0.02}}}, "ground_state": {"method": "r²SCAN", "program": "dft", "energy_above_hull_meV_per_atom": 19, "magnetic_order": "antiferromagnetic"}, "notes_on_the_results": {"notes": ["At Cu, a coarser mesh of k-points changes the gradient by 7%.", "By Löwdin's projections, Cu's d orbitals hold 9.73 electrons, and dxy + dx²−y² − (dxz + dyz)/2 − dz² is −0.04, with z along the axis of Vzz. These counts move charge from anions to cations, so they compare only between sites with like neighbours, and to about 0.03 electron. A positive imbalance makes Vzz more positive, but uneven p orbitals, which aren't counted, often outweigh it.", "At Gd and Pb, a coarser mesh of k-points may change the gradient by up to a quarter, or by 0.04 × 10²¹ V/m² where it is small.", "The remaining notes are on the crystal's structure and ground state.", "The crystal lies 19 meV per atom above another structure of this formula, one built by analogy with a form of GdAuPb, in space group F-43m.", "A non-collinear magnetic order, of which none was calculated, is likely to be lower."]}, "run_times": {"this_property": ["r²SCAN single point with electric field gradients, 2 runs (12 atoms, spin-polarised): 69 s (320 k-points) and 2.0 min (672 k-points) on 16 vCPUs (AMD EPYC).", "r²SCAN single point (12 atoms, 504 k-points, spin-polarised): 1.9 min on 16 vCPUs (AMD EPYC).", "Together these used 81 vCPU-minutes."]}}